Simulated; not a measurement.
{"property": "XPS core-level shifts at a defect", "host": "β-Si₃N₄", "formula": "Si3N4", "space_group": "P6_3/m", "defect": "C on a site of Si next to Ti on a site of Si", "symbol": "C_Si–Ti_Si(-2)", "charge": -2, "series": ["Core-level shifts of C in β-Si₃N₄", "Core-level shifts of Ti in β-Si₃N₄", "Core-level shifts of the host's atoms around a guest on a site of Si next to Ti on a site of Si in β-Si₃N₄"], "method": "Every value is calculated by DFT, and not measured, in the plane-wave PAW program VASP 6.6.1. The cell has 168 sites, on a lattice from r²SCAN in our DFT code, with one mean-value k-point, a cutoff of 410 eV and the PAW files C, N, Si_GW and Ti_sv. The start is the lowest state of this charge in an earlier search of many sites, shapes and spins, in r²SCAN and HSE06. Its relaxation is in the meta-GGA r²SCAN, as a closed shell. That state's bonds, charges and core levels are used to choose at most three atoms, within 5.5 Å of the defect. On that structure, r²SCAN, the screened hybrid HSE06 and the GGA PBEsol give each one's binding energy as the difference of two total energies (ΔSCF), without and with a whole core hole. Its electron leaves the cell, the valence electrons relax, and the atoms and the other core electrons are held. The hole has no spin, and there is no spin–orbit coupling. Such an energy holds a constant of the PAW file, so only its shift is given, from a reference in the same supercell. Our own code aligns each cell with the perfect one by its far atoms' core levels, and takes out the potential of a charged defect's images, as Kumagai and Oba's point charges (Phys. Rev. B 89, 195205) in the crystal's calculated static permittivity. Bader charges are from critic2, with the smooth valence density summed in the whole density's basins, so they can differ from all-electron ones. The warm-ups start from neutral atoms' density, which in a charged cell draws a harmless warning from VASP's mixer (BRMIX).", "definitions": "A positive shift is to a higher binding energy. It's that between two peaks of one sample, with one Fermi level, in the limit of few defects. A defect that moves the Fermi level also moves all the peaks together, which isn't counted. A charged defect's own potential is counted, with no screening by free carriers or by a nearby defect of the other sign. The initial-state part is from the Kohn–Sham core level in the ground state, and the screening part is the rest, which is negative where the electrons screen the hole better than at the reference. The final state is the one that an SCF with a closed shell reached, and there are no satellites, widths or intensities. Few atoms lie beside a dilute defect, so a shift doesn't show that its peak could be seen. A small v is a vacancy.", "lab_check": "This method missed its lab check, whose mark was a mean miss of 25%. On 36 shifts of a host's atom with one or two known bonds changed, r²SCAN's mean miss was 0.63 eV, or 56% of the measured shifts' mean size (59% in HSE06 and 52% in PBEsol). Of the 34 that were measured at 0.3 eV or more, it gave 33 the right sign and 1 almost no shift, but it gave the smaller shift of Si–H in silicon the wrong sign. All are lines of O, C, Si, Ge or As, so no metal's line was checked, and none was measured at a lone defect in a bulk crystal. They are of the same bond at a surface, at an interface or in a film, where its strain, screening and charge differ. Our shift was too large in 13 of the 14 where our defect was charged (mostly O–H), and too small in 15 of the 22 where it was neutral. On 6 shifts between two forms of a guest, mostly in heavily doped or implanted samples, r²SCAN's mean miss was 2.55 eV (89%), with every sign right. Most of that miss is from two shifts in SiO₂ between forms of opposite charge, which it made about 2.5 times too large.", "known_error": "In our tests in r²SCAN, a cell about twice as large moved 35 shifts at 16 charged defects by a mean 0.02 eV (1.5% of their mean size) and at most 0.08, and 12 shifts at 6 neutral ones by a mean 0.04 eV (6%) and at most 0.15, at a deep defect in silicon. A cutoff of 600 eV with harder PAW files for the light elements moved 20 shifts by a mean 0.01 eV (0.7%). Like atoms' core levels in the perfect cells differ by up to 0.04 eV, and mostly by under 0.01, so a shift of under 0.1 eV means little. Searching 61 defects again, with three times the random moves, found a lower state at 7 of their 183 stable charges (4%).", "notes": ["In the search for starts, another spin was too close to this closed shell to tell which is lower."], "lines": [{"line": "C 1s", "atom": "C1", "which": "the defect's own C", "neighbours_in_r²SCAN": "3 N at 1.41 to 1.53 Å and 1 Ti at 2.19 Å", "Bader_charge_in_r²SCAN_e": 0.78, "against": "the line of C_Si(0) in the same crystal", "shift_eV": {"r²SCAN": -4.09, "HSE06": -4.15, "PBEsol": -3.89}, "agreement_between_methods": "The three methods agree on the sign. They span 0.26 eV, or 6% of their mean size.", "parts_in_r²SCAN_eV": {"initial_state": -3.72, "screening": -0.37}, "alignment_and_images_included_in_r²SCAN_eV": -0.79, "reference_sites_in_r²SCAN": [{"neighbours": "4 N at 1.52 to 1.54 Å", "Bader_charge_e": 1.2}]}, {"line": "Ti 2p", "atom": "Ti2", "which": "the defect's own Ti", "neighbours_in_r²SCAN": "4 N at 1.91 to 2.03 Å and 1 C at 2.19 Å", "Bader_charge_in_r²SCAN_e": 1.93, "against": "the line of Ti_Si(0) in the same crystal", "shift_eV": {"r²SCAN": -2.06, "HSE06": -2.25, "PBEsol": -1.9}, "agreement_between_methods": "The three methods agree on the sign. They span 0.35 eV, or 17% of their mean size.", "parts_in_r²SCAN_eV": {"initial_state": -1.77, "screening": -0.29}, "alignment_and_images_included_in_r²SCAN_eV": -0.89, "reference_sites_in_r²SCAN": [{"neighbours": "4 N at 1.88 Å", "Bader_charge_e": 2.04}]}, {"line": "N 1s", "atom": "N3", "which": "the N whose bonds the defect changes most, or one of several such, which is on or near a site of its own, 1.4 Å from the nearest part of the defect", "neighbours_in_r²SCAN": "1 C at 1.41 Å, 1 Si at 1.69 Å and 1 Ti at 1.92 Å", "Bader_charge_in_r²SCAN_e": -1.72, "against": "the line of N on the same kind of site in the perfect crystal", "shift_eV": {"r²SCAN": -1.48, "HSE06": -1.47, "PBEsol": -1.4}, "shift_from_the_mean_line_of_all_its_sites_eV": {"r²SCAN": -1.38, "HSE06": -1.37, "PBEsol": -1.31}, "agreement_between_methods": "The three methods agree on the sign. They span 0.08 eV, or 6% of their mean size.", "parts_in_r²SCAN_eV": {"initial_state": -1.01, "screening": -0.47}, "alignment_and_images_included_in_r²SCAN_eV": -0.86, "reference_sites_in_r²SCAN": [{"is_this_atom's": true, "share": 0.75, "neighbours": "3 Si at 1.73 to 1.74 Å", "Bader_charge_e": -2.31, "shift_from_the_mean_eV": 0.1}, {"share": 0.25, "neighbours": "3 Si at 1.73 Å", "Bader_charge_e": -2.31, "shift_from_the_mean_eV": -0.3}]}], "structure_in_r²SCAN": {"shape": "One C lies 0.79 Å from a 4-fold site of Si, with 3 N at 1.41 to 1.53 Å and 1 Ti at 2.19 Å. One Ti lies 0.34 Å from a 4-fold site of Si, with 4 N at 1.91 to 2.03 Å and 1 C at 2.19 Å. Those two atoms are 2.19 Å apart.", "largest_force_eV_per_Å": 0.03, "triplet_above_the_closed_shell_at_this_structure_and_k_point_eV": 1.99, "nearest_and_most_shifted_atoms": {"columns": "atom, x, y and z (Å from the defect's middle), Bader charge (e), and initial-state shift (eV; C 1s, N 1s, Si 2p and Ti 2p) from its own site in the perfect crystal, or for one of the defect's own atoms from its reference", "rows": ["C1 0.878 0.521 0.402 +0.78 -3.72", "Ti2 -0.878 -0.521 -0.402 +1.93 -1.77", "N3 -0.230 0.236 1.234 -1.72 -1.01", "N4 2.214 -0.031 0.863 -1.88 -0.31", "N5 0.958 1.816 -0.408 -1.89 -0.62", "N6 -0.313 -0.027 -2.154 -2.12 -1.84", "N7 -1.428 -2.378 -0.442 -2.12 -1.40", "N8 -2.759 0.230 -0.434 -2.14 -1.33", "Si9 1.022 0.957 -1.914 +3.08 -1.39", "Si10 2.126 -1.749 0.998 +3.07 -0.75", "N11 1.155 2.084 2.681 -2.21 -3.41", "N12 1.295 -2.254 -0.453 -2.31 -0.49", "N13 2.415 -0.067 -1.948 -2.32 -0.99", "Si14 -1.112 -0.407 2.518 +3.08 -0.93", "Si15 -0.058 -3.352 -0.444 +3.08 -0.95", "Si16 3.819 0.646 0.986 +3.07 -0.61", "Si17 -1.230 -0.535 -3.439 +3.09 -1.19", "Si18 1.018 1.065 3.932 +3.08 -1.92", "Si19 0.812 3.659 2.543 +3.07 -1.86"]}, "references": {"C_Si(0)": "One C lies on a 4-fold site of Si, with 4 N at 1.52 to 1.54 Å.", "Ti_Si(0)": "One Ti lies on a 4-fold site of Si, with 4 N at 1.88 Å."}, "primitive_cell_Å": ["0.0000 0.0000 -2.9061", "3.8027 -6.5865 0.0000", "-7.6055 0.0000 0.0000"], "supercell_matrix": [[0, 2, 1], [0, 1, -1], [-4, -1, 0]], "nearest_image_Å": 13.2}, "run_times": ["r²SCAN relaxation in VASP, with core levels and a triplet's single point, 2 runs (168 atoms): 665 to 1,215 s each on 16 vCPUs (AMD EPYC).", "r²SCAN relaxation of the perfect cell in VASP, with core levels and Bader charges (168 atoms): 447 s on 16 vCPUs (AMD EPYC).", "r²SCAN relaxation in VASP, with core levels, a triplet's single point and Bader charges (168 atoms): 821 s on 16 vCPUs (AMD EPYC).", "r²SCAN single point in VASP, and its Bader charges in critic2, 4 runs (168 atoms): 176 to 265 s each on 16 vCPUs (AMD EPYC, Intel Xeon).", "r²SCAN single points without a core hole and with each, in VASP, from a semilocal warm-up, 4 runs (168 atoms): 720 to 1,180 s each on 16 vCPUs (AMD EPYC, Intel Xeon).", "HSE06 single point without a core hole, in VASP, from a semilocal warm-up, 4 runs (168 atoms): 684 to 847 s each on 16 vCPUs (AMD EPYC, Intel Xeon).", "HSE06 single point with a core hole, in VASP, from a semilocal warm-up, 7 runs (168 atoms): 691 to 5,969 s each on 16 vCPUs (AMD EPYC, Intel Xeon).", "PBEsol single points without a core hole and with each, in VASP, from a semilocal warm-up, 4 runs (168 atoms): 242 to 581 s each on 16 vCPUs (AMD EPYC, Intel Xeon).", "PBEsol single point without a core hole, in VASP, from a semilocal warm-up (168 atoms): 168 s on 16 vCPUs (AMD EPYC)."]}